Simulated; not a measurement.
{"subject": "Segregation of S in place of Co to the coincidence interface of Si-terminated CoSi2(111) with Ru(0001)", "series": ["Guests in place of Co at the coincidence interface of Si-terminated CoSi2(111) with Ru(0001), in which the guest changes", "S in place of Co at the interfaces of CoSi2 (fluorite), in which the other material or the faces that meet changes"], "method": "Plane-wave PAW r²SCAN in our DFT code, at a cutoff of 510 eV, with no spin–orbit coupling, zero-point energy or entropy. The periodic cell has 157 sites and one guest for every 0.86 nm² of the interface, 9.9 Å from its images. Its size is fixed, and its second interface, whose atoms are held, is 15.3 Å away across the CoSi2. The learned potential PET-MAD proposed forms at the interface from 30 starts. r²SCAN relaxed 4 of those forms, mostly the likeliest to be lowest. The perfect crystal, in a cell of 96 sites, was searched likewise. Throughout, the perfect crystal included, the guest replaces one Co atom. It may prefer another sort of site, which isn't compared here. A guest beside a vacancy wasn't tried, and a large one may lie lower there. Nor was it tried on the sites of the Ru or inside that, where it may lie lower. Relaxations ran to 0.015 eV/Å, looser than the program's default, on 4 k-points with a Gaussian smearing of 0.25 eV. Each energy is a single point on 27 k-points, at a smearing of 0.15 eV, with a search for lower electronic states, extrapolated to no smearing. In those the program solves a few k-points and interpolates to the rest, which isn't its default, and the search's trials take a coarser mesh. The other cells' meshes are about as dense. The other methods are such single points on r²SCAN's lowest structures, scaled to their own volume of CoSi2: PBEsol (390 eV, lengths × 0.9993) and RPBE (390 eV, lengths × 1.0144). Neighbours are an element's atoms up to 1.25 times as far as its nearest. A segregation energy is a form's energy less that of the guest's lowest form in the perfect crystal, so a negative one means that the interface binds it. The perfect crystal's lowest form was also relaxed in r²SCAN in a cell of 324 sites. That changes its lowest energy by -0.10 eV in r²SCAN, and the segregation energies count from there. PBEsol and RPBE take r²SCAN's change. Whether the guest would dissolve or precipitate isn't tested.", "known_errors": "In our tests on 6 cases at interfaces, twice the area moved the lowest segregation energy by 0.04 eV on average (8% of the mean size, and at most 0.11 eV), and the change in the work of separation by 0.07 eV on average (8% of the mean size, and at most 0.18 eV). Harder searches on other potentials found a form over 0.05 eV lower, in the bulk or at the interface, in none of 20 random cases, and on the faces in 4 of 20. None of those tests had a compound wire or SiO2. ", "lab_check": "Too few measurements could be compared to pass or fail our segregation energies at interfaces. Against the only one, a loosely measured enthalpy at Al's interface with Al₂O₃, r²SCAN bound the guest too weakly, by 57% of the measured size.", "clean_interface": {"method": "r²SCAN", "surface_cells_of_wire_and_partner": [7, 13], "angle_between_their_shortest_lattice_vectors_deg": 5.2, "wire_strain_percent": 0, "partner_principal_strains_percent": [2.0, 2.0], "wire_thickness_A": 15.3, "partner_thickness_A": 8.5, "wire_atoms_in_a_full_layer": 21, "wire_atoms_added_at_the_interface": 0, "wires_outer_layers": [{"atoms": 21, "spacing_from_the_partners_first_layer_A": 2.6}], "pairs_across_the_interface": {"Co-Ru": {"shortest_A": 2.7, "within_3.26_A": {"pairs_per_nm2": 17.5, "mean_A": 2.77}}, "Si-Ru": {"shortest_A": 2.28, "within_3.08_A": {"pairs_per_nm2": 29.2, "mean_A": 2.61}}}, "a_layer_of_the_wire": "It has 3 planes, over which its values are means. The outermost plane is 1.89 Å from the partner's first layer.", "work_of_separation_J_m2": 3.85, "work_of_parting_one_layer_within_the_wire_J_m2": 3.13, "found_by": "learned potentials' searches over translations and the number of the wire's formula units, with the lowest forms relaxed in r²SCAN. The orientation and termination were chosen, and the interface was kept sharp."}, "in_the_perfect_crystal": [{"form": "in place of Co", "r²SCAN": {"site_without_the_guest": {"neighbours": "8 Si at a mean 2.30 Å", "Voronoi_volume_A3": 10.6}, "guest_to_neighbours_A": {"Si": [2.51, 2.51, 2.51, 2.51, 2.51, 2.51, 2.51, 2.51]}, "guest_Voronoi_volume_A3": 13.7, "largest_move_of_the_host_A": 0.21, "guest_Bader_charge_e": -1.42}}], "at_the_interface": [{"form": "in place of Co, 1.3 Å from the plane (the roomiest site)", "such_places_per_nm2": 1.17, "r²SCAN": {"site_without_the_guest": {"neighbours": "7 Si at a mean 2.44 Å and 3 Ru at a mean 2.82 Å", "Voronoi_volume_A3": 12.8}, "guest_off_that_site_A": 0.58, "guest_to_neighbours_A": {"Si": [2.35, 2.38, 2.38, 2.38, 2.92, 2.92, 2.93]}, "guest_Voronoi_volume_A3": 16.1, "largest_move_of_the_host_A": 0.39, "guest_Bader_charge_e": -1.37, "segregation_energy_eV": -0.3}}, {"form": "in place of Co, 1.8 Å from the plane (the tightest site)", "such_places_per_nm2": 3.5, "r²SCAN": {"site_without_the_guest": {"neighbours": "7 Si at a mean 2.26 Å and 1 Ru at a mean 2.73 Å", "Voronoi_volume_A3": 10.6}, "guest_to_neighbours_A": {"Si": [2.41, 2.42, 2.43, 2.46, 2.58, 2.59, 2.64], "Ru": [2.46]}, "guest_Voronoi_volume_A3": 13.5, "largest_move_of_the_host_A": 0.42, "guest_Bader_charge_e": -1.34, "segregation_energy_eV": 0.35}}, {"form": "in place of Co, 1.4 Å from the plane", "such_places_per_nm2": 3.5, "r²SCAN": {"site_without_the_guest": {"neighbours": "7 Si at a mean 2.35 Å and 3 Ru at a mean 2.77 Å", "Voronoi_volume_A3": 11.2}, "guest_off_that_site_A": 0.45, "guest_to_neighbours_A": {"Si": [2.33, 2.42, 2.45, 2.56, 2.58, 2.7, 2.85], "Ru": [2.5]}, "guest_Voronoi_volume_A3": 14.2, "largest_move_of_the_host_A": 0.51, "guest_Bader_charge_e": -1.27, "segregation_energy_eV": 0.57}}], "lowest_form": {"segregation_energy_eV": {"r²SCAN": -0.3, "PBEsol": -0.25, "RPBE": -0.37}, "agreement": "The methods agree on the sign. In r²SCAN, PBEsol and RPBE the interface binds the guest. They span 0.12 eV, or 32% of the largest.", "second_code": "On the same structures and the relaxations' k-points, VASP's r²SCAN differs from our DFT code's by -0.013 eV, or 4.3% of the value."}, "cohesion": {"method": "The cell is parted between its two materials by 13 Å of vacuum, with a dipole correction, and relaxed. The change in the work of separation is the guest's energy on the faces less that in its lowest form at the interface (Rice and Wang's measure), so a positive one strengthens it and a negative one embrittles it. This is ideal brittle parting, with no plasticity, and it matters only as far as the guest gathers there. r²SCAN relaxed 1 of the potential's forms on the faces. The two materials stay joined at the cell's second interface.", "lab_check": "This sort missed its lab check, of the sign of a guest's effect on adhesion. With the guest in the lowest form that counted on either face, r²SCAN (in some cases r²SCAN+rVV10) had the right sign in 12 of 13 cases where it lowers a measured adhesion, and in 6 of 11 where it raises one (3 of 11 before we found values on oxides' faces unsound, and stopped counting them). With the guest kept on the wire's face those were 9 of 13 and 9 of 11. Most of the measurements are loose, and a bare face can be far more reactive than a real one.", "with_the_guest_on_the_face_of_the_wire": {"form": "1.1 Å beyond the outermost plane of the face of CoSi2, with one Co site left empty 1.8 Å away", "r²SCAN": {"site_without_the_guest": {"neighbours": "7 Si at a mean 2.29 Å"}, "guest_off_that_site_A": 1.81, "guest_to_neighbours_A": {"Si": [2.35, 2.35, 2.35]}, "largest_move_of_the_host_A": 0.11, "guest_Bader_charge_e": -1.19, "change_in_work_function_eV": -0.08, "segregation_energy_eV": -2.22}, "change_in_work_of_separation_eV_per_guest": {"r²SCAN": -1.92, "PBEsol": -1.75, "RPBE": -1.71}, "at_this_coverage": {"r²SCAN": {"J_m2": -0.36, "percent_of_the_clean_work": -9.3}}, "agreement": "The methods agree on the sign. In r²SCAN, PBEsol and RPBE it lowers the work of this parting, which may not be the easiest. They span 0.21 eV, or 11% of the largest."}, "with_the_guest_on_the_face_of_the_other_material": "No form there counted, so there's no value, though that parting may be the easier one.", "notes_on_the_results": {"doubts": ["The clean CoSi2 parts more easily within itself, so this isn't where the joint would break, and its own atoms may also gain by staying on the other face."]}}, "structure": {"about": "The lowest form at the interface, relaxed in r²SCAN, in Å, from the guest outwards. The interface is normal to z.", "cell": [[9.396, 3.255, 0.0], [-7.517, 6.51, 0.0], [5.638, -1.085, 23.791]], "atoms": "S 0.00 0.00 0.00; Si 0.00 0.00 -2.35; Si -1.98 1.14 -0.67; Si 0.00 -2.28 -0.67; Si 1.98 1.14 -0.67; Si 2.38 -1.28 1.10; Si -0.08 2.70 1.10; Si -2.30 -1.43 1.11; Ru 1.39 -0.60 3.02; Ru -1.22 -0.90 3.02; Ru -0.17 1.50 3.02; Co -1.90 1.05 -2.92; Co 0.04 -2.17 -2.92; Co 1.86 1.12 -2.92; Co 1.97 3.19 0.39; Co 1.78 -3.30 0.39; Co -3.75 0.11 0.39; Co -1.92 -3.25 -0.01; Co -1.85 3.28 -0.01; Co 3.77 -0.04 -0.01; Ru 0.37 -3.13 2.86; Ru -2.89 1.24 2.86; Ru 2.53 1.88 2.86; Si 1.88 -3.27 -2.07; Si 1.89 3.26 -2.07; Si -3.77 0.01 -2.07; Si -1.87 -1.10 -3.73; Si -0.02 2.17 -3.73; Si 1.89 -1.07 -3.73; Si -1.88 3.26 -2.26; Si -1.88 -3.25 -2.26; Si 3.76 0.00 -2.26; Si -3.79 -2.15 -0.74; Si 0.04 4.36 -0.74; Si 3.76 -2.21 -0.74; Si -3.66 2.37 0.92; Si 3.88 1.98 0.92; Si -0.22 -4.36 0.92; Ru 4.14 -0.39 2.71; Ru 1.05 4.06 2.85; Ru 2.99 -2.94 2.85; Ru -4.05 -1.12 2.85; Co -3.75 -2.13 -2.96; Co 0.04 4.31 -2.96; Co 3.72 -2.19 -2.96; Ru 1.33 0.98 5.01; Ru 0.18 -1.65 5.01; Ru -1.51 0.66 5.01; Si -1.89 1.08 -5.24; Si 1.88 1.09 -5.24; Si 0.01 -2.18 -5.24; Si -3.77 2.15 -3.69; Si -5.64 1.09 -0.56; Si 5.64 -1.09 0.87; Ru 2.95 -1.33 4.91; Ru -0.32 3.22 4.91; Ru -2.63 -1.89 4.91; Ru -5.64 1.09 2.18; Co 0.00 2.16 -6.01; Co 1.87 -1.08 -6.01; Co -1.87 -1.08 -6.01; Co -5.64 1.09 -2.83; Ru 4.05 1.17 4.89; Ru 1.74 -3.90 4.92; Ru 2.50 3.46 4.92; Ru -4.25 0.44 4.92; Si 0.00 0.00 -6.78; Si 0.01 4.33 -5.25; Si 3.75 -2.17 -5.25; Si -3.76 -2.16 -5.25; Si -5.65 -1.06 -3.69; Si 5.64 -1.08 -3.70; Ru 5.78 -2.72 2.72; Ru 1.51 -0.67 6.93; Ru -1.33 -0.97 6.93; Ru -0.18 1.64 6.93; Co -3.78 2.16 -5.97; Ru 6.98 -0.14 2.72; Ru 5.64 -1.09 4.84; Ru 4.48 -3.59 4.89; Si -1.87 -3.26 -6.71; Si -1.89 3.25 -6.71; Si 3.76 0.01 -6.71; Si -5.64 1.08 -5.17; Ru 2.63 1.90 7.02; Ru -2.96 1.33 7.02; Ru 0.32 -3.23 7.02; Si -3.76 0.01 -6.77; Ru 4.25 -0.42 7.00; Ru 3.04 -2.92 7.03; Co -5.63 -1.06 -5.98; Co 5.64 -1.08 -5.97; Si 0.04 2.15 -8.29; Si 1.85 -1.11 -8.29; Si -1.89 -1.05 -8.29; Si -7.49 2.17 -3.69; Ru 1.21 0.88 8.93; Ru -1.37 0.60 8.93; Ru 0.16 -1.49 8.93; Ru 5.34 2.08 7.03; Co 0.00 0.00 -9.10; Ru -5.64 1.09 7.09; Si -3.79 2.17 -8.26; Si -5.64 3.25 -6.77; Ru 5.76 -2.62 7.00; Ru 2.91 -1.25 9.04; Ru -0.38 3.14 9.04; Ru -2.54 -1.90 9.04; Co 3.72 0.02 -8.98; Co -1.88 3.21 -8.98; Co -1.84 -3.23 -8.98; Ru 8.39 -0.84 4.89; Co -7.50 2.15 -5.98; Ru 6.90 -0.22 7.00; Co -3.77 0.05 -9.09; Ru 4.00 1.13 9.08; Si -5.62 -1.06 -8.26; Si 5.64 -1.09 -8.25; Ru 2.40 3.38 9.19; Ru 1.73 -3.77 9.19; Ru -4.13 0.38 9.19; Si -7.51 0.00 -6.77; Si -1.88 1.06 -9.89; Si 1.86 1.10 -9.89; Si 0.02 -2.16 -9.89; Si -3.76 -2.17 -9.69; Ru 4.54 -3.62 9.08; Co -5.67 3.22 -9.09; Ru 5.64 -1.09 9.65; Si -3.76 4.34 -9.69; Si 2.05 1.23 11.01; Si -2.09 1.16 11.01; Si 0.04 -2.39 11.01; Co 0.00 0.00 11.31; Ru 8.53 -2.41 7.03; Si 0.00 0.00 -11.35; Si -7.50 2.14 -8.26; Si -5.64 1.09 -9.94; Co -7.47 -0.01 -9.09; Si 3.64 -2.35 10.98; Si 3.71 -0.01 -11.21; Si -1.85 3.21 -11.21; Si -1.86 -3.21 -11.21; Si -3.78 0.02 -11.36; Co 3.78 -0.10 11.47; Si 5.54 1.27 10.98; Ru 8.38 -0.77 9.08; Si -5.64 1.08 10.99; Co 1.94 3.25 11.88; Co 1.85 -3.31 11.88; Co -3.79 0.05 11.88; Si -5.64 3.22 -11.36; Co 5.71 -3.18 11.47; Si -9.40 1.09 -9.69; Si -7.49 0.01 -11.36; Si 7.73 -2.18 10.98; Co 7.42 0.03 11.47"}, "run_times": ["relaxations with the learned potential PET-MAD, which propose the guest's sites, 3 runs (96 to 157 atoms): 84 to 487 s each on 16 vCPUs (AMD EPYC).", "r²SCAN relaxation in our DFT code, 11 runs (96 to 157 atoms): 70 to 1,081 s each on 8 vCPUs (AMD EPYC, Intel Xeon).", "r²SCAN single point, with a search for lower electronic states, in our DFT code, 4 runs (96 atoms): 340 to 477 s each on 8 vCPUs (AMD EPYC).", "PBEsol stresses of the perfect crystal, for its lattice, in our DFT code (3 atoms): 6 s on 16 vCPUs (AMD EPYC).", "PBEsol single point, with a search for lower electronic states, in our DFT code, 2 runs (96 atoms): 176 to 187 s each on 8 vCPUs (AMD EPYC).", "RPBE stresses of the perfect crystal, for its lattice, in our DFT code (3 atoms): 6 s on 16 vCPUs (AMD EPYC).", "RPBE single point, with a search for lower electronic states, in our DFT code, 2 runs (96 atoms): 163 to 268 s each on 8 vCPUs (AMD EPYC).", "r²SCAN single point, with a search for lower electronic states, in our DFT code, 2 runs (157 atoms): 1,094 to 1,864 s each on 16 vCPUs (AMD EPYC).", "r²SCAN single point, with a search for lower electronic states, in our DFT code, 6 runs (157 to 324 atoms): 57 to 87 s each on one H100.", "PBEsol single point, with a search for lower electronic states, in our DFT code, 2 runs (157 atoms): 27 to 30 s each on one H100.", "PBEsol single point, with a search for lower electronic states, in our DFT code (157 atoms): 26 s on one H200.", "RPBE single point, with a search for lower electronic states, in our DFT code, 2 runs (157 atoms): 27 to 35 s each on one H100.", "RPBE single point, with a search for lower electronic states, in our DFT code (157 atoms): 28 s on one H200.", "r²SCAN relaxation in our DFT code (157 atoms): 15 s on one H200.", "r²SCAN relaxation in our DFT code, 2 runs (157 to 324 atoms): 15 to 16 s each on one H100.", "r²SCAN relaxation in our DFT code (157 atoms): 643 s on 16 vCPUs (AMD EPYC).", "PBEsol single point, with a search for lower electronic states, in our DFT code (157 atoms): 888 s on 16 vCPUs (Intel Xeon).", "RPBE single point, with a search for lower electronic states, in our DFT code (157 atoms): 1,054 s on 16 vCPUs (Intel Xeon)."]}